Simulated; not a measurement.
{"what": "the Si 2p and N 1s XPS lines at a defect", "defect": "a vacancy of O", "place": "0.5 Å into the amorphous Si₂N₂O from interface 2, Si(001) under Si₂N₂O", "stack": "Si₂N₂O on Si(001)", "series": ["XPS lines: the O vacancy in a stack of Si₂N₂O on Si(001), by its depth at interface 2, Si(001) under Si₂N₂O"], "model": "The clean cell has 244 atoms and is 11.5 × 11.5 Å in the plane. It repeats 18 Å of Si and 10 Å of amorphous Si₂N₂O, with no vacuum. In the plane the Si has r²SCAN's lattice constant (a = 5.444 Å). The film is one small, fully bonded network of about 2.9 g/cm³, which stands in for the glass. The channel's atoms with one, two and three bonds to O or N number 2, 6 and 1 at interface 1, and 2, 6 and 1 at interface 2. The cell is one of 48 networks that were annealed by switching bonds under a model of springs, with eight H atoms on chosen sorts of site. The learned potential PET-MAD relaxed the lowest, and r²SCAN chose among eight for a low energy, a clean gap, a small field in the channel and a usual density. The first choice broke bonds as it aged, and this is a later one. The cell was aged until 47 anneals and pushes with PET-MAD proposed nothing that r²SCAN put 0.01 eV lower. r²SCAN then relaxed its atoms and its period. A real interface has many local structures, and this is only one.", "method": "XPS binding energies by ΔSCF in VASP 6.6.1, with plane waves to 420 eV and PAW potentials, in the screened hybrid HSE06, the meta-GGA r²SCAN and the GGA PBEsol, each self-consistent. A binding energy is the total energy with one core electron taken from one atom, less the ground state's, with the atoms held. The valence electrons relax about the hole. The hole is spherical and has no spin, and the other core electrons are frozen, so there are no multiplets, spin–orbit splittings, satellites or widths. The structures were relaxed beforehand in our DFT code's HSE06. The runs have the one k-point (¼, ¼, ¼). The electron leaves the cell, and the hole's periodic images are removed by this study's own solution of Komsa and Pasquarello's model, with the layers' calculated optical permittivities. That leaves a lone hole at its nearest interface, with the thick layer on each side going on for ever, and with any layer of under 8.5 Å between them as it is. No layer has free carriers. The defect has the lowest form that a search found near its site, from starts that were built by rule or proposed by learned potentials. It's named as it was built, and its bonds show what it became. Only a few of the added and near atoms have a hole. Most near ones were picked for a bond to an added atom or for the largest change of their potential in our DFT code, so they aren't typical. Each charge has the spin that a search for lower electronic states found in our DFT code, and keeps it with the hole. Of the charges that stayed at the defect, those given are up to three that HSE06 has lowest as the Fermi level crosses the gap of Si, with the one at its top, and the neutral one of a bare O vacancy. None under −4 was tried, and those over +4 only for some impurities and added protons. The defect's own images are removed by that model too, with static permittivities, and its cell is lined up with the clean stack at the far atoms. The PAW files are H, N, O and Si_GW. VASP's warning from BRMIX comes once, as a charged cell's run starts from neutral atoms' densities, and is harmless there. Where mixing didn't settle, a run went on by direct minimisation, and any error from FEXCP is that first try's.", "known_errors": "Against measurements, this study's HSE06 values (r²SCAN's at metals) were off on average by 0.32 eV (28.4%) in 55 shifts of atoms at interfaces or defects (with the right sign in 50 of the 51 of 0.3 eV or more), 0.33 eV (12.1%) in 16 shifts between layers (with the right sign in 16 of the 16 of 0.3 eV or more) and 0.42 eV (42% of a typical shift of 1 eV) in 38 lines counted from another element's or from a metal's Fermi level. Our marks are 25% with nine right signs in ten for each of the first two groups, and 0.5 eV for the third. By those, the first misses. Without GeO₂'s values, whose miss led us to change Ge's PAW file, the first group was 0.29 eV (26.6%) off, and the first misses. 49 more measured values have no calculated one. A measured peak's assignment to a bonding is itself often inferred, and some were measured on another shell, as Ga's and Ge's 3d. Of the shifts in the first two groups, Si's 36 were 0.20 eV (10.8%) off. As a test of the frozen core, HSE06's shifts between gas molecules were set against all-electron ΔSCF in PySCF: Si 2p was, on average over 5 shifts, 0.26 eV (12%) too large; N 1s was, on average over 5 shifts, 0.07 eV (2%) off. In r²SCAN, a cell of twice the area moved six shifts in three clean stacks by up to 0.04 eV (4% of a shift of 1 eV), and a 4 × 4 mesh of k-points by up to 0.01. A shift between two layers includes this model's interface dipole. Its error can only be judged from the band offsets, which have the functional's own error too. Over this study's defects the size checks average 0.02, 0.03 and 0.07 eV at charges 0, ±1 and ±2 (about 9, 3 and 6% of the initial-state changes), though far-reaching forms have none. At ±3 and ±4, where few have one, the correction for the defect's images averages 0.4 eV (25%). No higher charge has one, so those are the least sure. ", "conventions": "A shift is positive where the binding energy is higher, and counts from a layer's mean line in the clean stack: Si 2p from that of the Si and N 1s from that of the amorphous Si₂N₂O. A mean line is that of the layer's regular inner atoms, with their mean initial state and the mean screening of up to three of them. A shift's initial-state part is that of the core's Kohn–Sham level in the ground state, and its final-state part is the rest, which comes from how the hole is screened. Each binding energy is calculated as a difference from the same line in a gas, and put on an absolute scale by the measured Si 2p at 107.3 eV in SiH₄ (as given in Ozaki, arXiv:1607.05544, 2016) and N 1s at 405.56 eV in NH₃ (as given in Huang, J. Chem. Theory Comput., 20, 7990, 2024). A shift uses no measured value. The valence edge of Si is its bulk's, at the layer's middle in the clean stack, in each functional's own bands, and a crystal's includes spin–orbit coupling. Its distance from this cell's last filled level is our DFT code's, with r²SCAN's for PBEsol. A measurement from the Fermi level is higher by that level's height over the edge. An IAO charge is an atom's charge in our DFT code's intrinsic atomic orbitals, in HSE06, without the hole. Atoms keep their numbers in the clean stack. A depth counts from the plane that divides two layers, which an interface's own atoms can lie on either side of. Both interfaces are Si(001) under Si₂N₂O. Added atoms follow the last. A change is an atom's binding energy with the defect, less its own in the clean stack. Places in Å count from the defect's centre, with z across the layers. A size check is what a cell of twice the area, relaxed again, would add to a line's initial-state part, going by the potential at that atom in our DFT code's HSE06. The values don't include it.", "mean_lines_of_the_clean_stack": [{"line": "Si 2p", "layer": "Si", "inner_atoms": 81, "of_which_a_hole_counts_in_the_mean": 1, "shift_eV": "the zero", "Si 2p binding energy from the valence edge of Si, eV": {"HSE06": 99.16, "r²SCAN": 99.3, "PBEsol": 99.62}, "standard_deviation_of_their_initial_state_shifts_in_PBEsol_eV": 0.12, "slope_of_the_layer's_initial_state_shifts_along_z_in_PBEsol_eV_per_nm": -0.03, "part of the line that is screening by the other layers, in the continuum model, eV": 0.02}, {"line": "Si 2p", "layer": "amorphous Si₂N₂O", "inner_atoms": 18, "of_which_a_hole_counts_in_the_mean": 3, "shift_eV": {"HSE06": 2.82, "r²SCAN": 2.94, "PBEsol": 2.61}, "Si 2p binding energy from the valence edge of Si, eV": {"HSE06": 101.98, "r²SCAN": 102.24, "PBEsol": 102.23}, "standard_deviation_of_their_initial_state_shifts_in_PBEsol_eV": 0.3, "slope_of_the_layer's_initial_state_shifts_along_z_in_PBEsol_eV_per_nm": 0.22, "part of the line that is screening by the other layers, in the continuum model, eV": -0.16}, {"line": "N 1s", "layer": "amorphous Si₂N₂O", "inner_atoms": 17, "of_which_a_hole_counts_in_the_mean": 3, "shift_eV": "the zero", "N 1s binding energy from the valence edge of Si, eV": {"HSE06": 397.24, "r²SCAN": 397.48, "PBEsol": 397.77}, "standard_deviation_of_their_initial_state_shifts_in_PBEsol_eV": 0.35, "slope_of_the_layer's_initial_state_shifts_along_z_in_PBEsol_eV_per_nm": 0.22, "part of the line that is screening by the other layers, in the continuum model, eV": -0.17}], "the_same_atoms_in_the_clean_stack": [{"atom": "Si6", "place": "0.9 Å into the Si from interface 2", "bonds_angstrom": {"O238": 1.61, "N135": 1.733, "Si15": 2.338, "Si14": 2.425}, "iao_charge": 0.96, "Si 2p shift, eV": {"HSE06": 1.39, "r²SCAN": 1.42, "PBEsol": 1.23}, "parts_of_PBEsol's_shift_eV": {"initial_state": 0.7, "final_state": 0.53}}, {"atom": "Si203", "place": "1.4 Å into the amorphous Si₂N₂O from interface 2", "bonds_angstrom": {"O238": 1.588, "O241": 1.642, "N124": 1.699, "N147": 1.728}, "iao_charge": 1.64, "Si 2p shift, eV": {"HSE06": 2.88, "r²SCAN": 2.98, "PBEsol": 2.63}, "parts_of_PBEsol's_shift_eV": {"initial_state": 1.12, "final_state": 1.51}}, {"atom": "N135", "place": "0.4 Å into the Si from interface 2", "bonds_angstrom": {"Si6": 1.733, "Si1": 1.763, "Si218": 1.779}, "bond_angles_degrees": [110, 121, 129], "iao_charge": -1.08, "N 1s shift, eV": {"HSE06": -0.51, "r²SCAN": -0.54, "PBEsol": -0.51}, "parts_of_PBEsol's_shift_eV": {"initial_state": 0.21, "final_state": -0.72}}], "with_the_defect": [{"charge": "0", "net_spin_moment_mu_B": 0, "Fermi levels at which our DFT code's HSE06 has it lowest of the charges that stayed at the defect, in eV over the valence edge of Si where that layer comes nearest, in a gap of 1.13 eV": [0.0, 1.13], "place": "0.5 Å into the amorphous Si₂N₂O from interface 2", "new_bonds_angstrom": {"Si6–Si203": 2.36}, "atoms_with_a_hole": [{"atom": "Si6", "which": "1.3 Å from the defect's centre", "place": "0.7 Å into the Si from interface 2", "bonds_angstrom": {"N135": 1.763, "Si15": 2.353, "Si203": 2.363, "Si14": 2.469}, "iao_charge": 0.38, "Si 2p shift, eV": {"HSE06": 0.81, "r²SCAN": 0.81, "PBEsol": 0.72}, "parts_of_PBEsol's_shift_eV": {"initial_state": 0.44, "final_state": 0.28}, "change_eV": {"HSE06": -0.58, "r²SCAN": -0.61, "PBEsol": -0.52}, "parts_of_PBEsol's_change_eV": {"initial_state": -0.26, "final_state": -0.26}, "size_check_eV": 0.0}, {"atom": "Si203", "which": "1.3 Å from the defect's centre", "place": "1.1 Å into the amorphous Si₂N₂O from interface 2", "bonds_angstrom": {"O241": 1.666, "N124": 1.728, "N147": 1.767, "Si6": 2.363}, "iao_charge": 1.23, "Si 2p shift, eV": {"HSE06": 2.31, "r²SCAN": 2.36, "PBEsol": 2.1}, "parts_of_PBEsol's_shift_eV": {"initial_state": 1.14, "final_state": 0.96}, "change_eV": {"HSE06": -0.57, "r²SCAN": -0.62, "PBEsol": -0.53}, "parts_of_PBEsol's_change_eV": {"initial_state": 0.02, "final_state": -0.55}, "size_check_eV": 0.0}, {"atom": "N135", "which": "2.4 Å from the defect's centre", "place": "0.2 Å into the Si from interface 2", "bonds_angstrom": {"Si6": 1.763, "Si1": 1.779, "Si218": 1.779}, "bond_angles_degrees": [106, 125, 127], "iao_charge": -1.05, "N 1s shift, eV": {"HSE06": -0.34, "r²SCAN": -0.37, "PBEsol": -0.35}, "parts_of_PBEsol's_shift_eV": {"initial_state": 0.45, "final_state": -0.8}, "change_eV": {"HSE06": 0.17, "r²SCAN": 0.17, "PBEsol": 0.16}, "parts_of_PBEsol's_change_eV": {"initial_state": 0.24, "final_state": -0.08}, "size_check_eV": 0.0}], "near_atoms_angstrom": {"Si203": [0.93, -0.58, -0.68], "Si6": [-0.54, -0.36, 1.15], "O241": [0.44, 0.48, -1.87], "N135": [-2.22, -0.6, 0.67], "N124": [2.53, -0.29, -0.09], "N147": [1.07, -2.18, -1.43], "Si14": [-0.17, 1.67, 2.51], "N164": [-1.68, -2.14, -1.69], "Si15": [0.01, -2.15, 2.57], "Si218": [-2.84, -1.78, -0.51], "Si204": [0.61, 1.78, -2.82], "Si187": [-0.36, -3.2, -1.54], "O234": [0.64, 3.13, -1.89], "Si7": [3.67, -0.04, 1.27], "Si3": [0.02, 3.67, 1.3], "O240": [1.48, 3.57, 0.54], "Si1": [-3.64, 0.05, 1.52]}, "PBEsol's initial-state changes of the near atoms' lines, with no hole, eV": {"Si203 2p": 0.02, "Si6 2p": -0.26, "O241 1s": 0.08, "N135 1s": 0.24, "N124 1s": 0.22, "N147 1s": 0.05, "Si14 2p": 0.18, "N164 1s": 0.0, "Si15 2p": 0.0, "Si218 2p": -0.04, "Si204 2p": 0.11, "Si187 2p": -0.02, "O234 1s": 0.02, "Si7 2p": -0.1, "Si3 2p": -0.05, "O240 1s": -0.03, "Si1 2p": 0.09}}], "agreement_of_the_functionals_on_the_changes": {"margin": 0.1, "all methods": {"on_each_atom's_sign": {"agree": 3, "disagree": 0}, "on_each_pair's_order": {"agree": 2, "disagree": 0, "too_close_to_tell": 1}}, "r²SCAN against HSE06": {"on_each_atom's_sign": {"agree": 3, "disagree": 0}, "on_each_pair's_order": {"agree": 2, "disagree": 0, "too_close_to_tell": 1}, "mean_difference": -0.0267, "mean_absolute_difference_as_percent_of_the_mean_size": 6.1, "mean_absolute_difference_in_changes_between_atoms_as_percent_of_their_mean_size": 6.7}, "PBEsol against HSE06": {"on_each_atom's_sign": {"agree": 3, "disagree": 0}, "on_each_pair's_order": {"agree": 2, "disagree": 0, "too_close_to_tell": 1}, "mean_difference": 0.03, "mean_absolute_difference_as_percent_of_the_mean_size": 8.3, "mean_absolute_difference_in_changes_between_atoms_as_percent_of_their_mean_size": 9.3}}, "median minutes for one hole on 32 CPUs, with each functional starting from the last one's orbitals": {"PBEsol": 2.9, "r²SCAN": 3.9, "HSE06": 17.1}, "run_times": ["single points of the ground state in VASP, in PBEsol, then r²SCAN, then HSE06, 2 runs (243 to 244 atoms): 2,031 to 2,192 s each on 32 vCPUs (AMD EPYC).", "single points with a core hole in VASP, in PBEsol, then r²SCAN, then HSE06, 13 runs (243 to 244 atoms): 1,021 to 1,942 s each on 32 vCPUs (AMD EPYC, Intel Xeon)."]}